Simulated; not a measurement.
{"formula": "HfZrFe2", "space_group": "Fm-3m", "property": "altermagnetism and spin splitting", "method": {"name": "r²SCAN", "program": "dft", "known_error": "Its classing of a given order agreed with a second analysis for all 137 antiferromagnets in our tests, so it is as sure as the calculated order and structure."}, "notes": ["The values leave out spin–orbit coupling.", "The remaining notes are on the crystal's structure and ground state.", "r²SCAN puts the magnetic metals Cr, Fe and Co too low in energy beside many of their compounds, so one that has been made can seem unstable, most of all where that element is among its competing phases.", "r²SCAN can give a metal moments that are too large, or that the real one lacks, and can choose the wrong order."], "caution": "The crystal's structure or ground state is in some doubt; see the notes after the results.", "structure": {"cell": {"a": 6.319}, "sites": [["Hf", "4a", 0, 0, 0], ["Zr", "4b", 0.5, 0.5, 0.5], ["Fe", "8c", 0.25, 0.25, 0.25]], "relaxed_in": "r²SCAN", "starting_structure": "a calculated one from the Materials Project"}, "values": {"is_altermagnet": false, "largest_spin_moment_within_a_sphere_μB": 1.25}, "ground_state": {"method": "r²SCAN", "program": "dft", "energy_above_hull_meV_per_atom": 117, "magnetic_order": "antiferromagnetic"}, "notes_on_the_results": {"notes": ["In the calculated order, spins are opposed in 1/3 of the Fe–Fe pairs at 3.16 Å and in 2/3 at 4.47 Å. The real crystal's pattern can be another.", "It isn't an altermagnet, since a translation takes one spin's atoms to the other's, which makes the two spins' bands the same at every k-point. None of the orders that were searched is one.", "The remaining notes are on the crystal's structure and ground state.", "In its magnetic order, a distortion strains the crystal by up to 1.0%, which is averaged out in the structure that is given."]}}